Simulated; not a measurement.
{"formula": "MgTe", "space_group": "Cmcm", "property": "spin–orbit splittings at the band edges", "method": {"name": "r²SCAN with spin–orbit coupling", "program": "dft", "known_error": "In our tests on 11 semiconductors with no atom heavier than tellurium, r²SCAN's split-off energies were typically 5% under the measured ones (in Carrier and Wei, arXiv:cond-mat/0403409), while its gaps are usually too narrow, and its spin splittings have had only one test against measurement (Sakano et al., arXiv:1205.3005)."}, "notes": ["The bands, and so the gap, were made self-consistent with spin–orbit coupling, with no atom moved.", "The crystal has an inversion, which with time reversal keeps every level twofold, so no band's spins are split.", "Coordinates of k are in the reciprocal axes of the conventional cell.", "The remaining notes are on the crystal's structure and ground state.", "The gap in r²SCAN+rVV10 is typically 20 to 30% too narrow, by our tests.", "With spin–orbit coupling a gap in r²SCAN+rVV10 is usually too narrow, so it needn't be nearer the real one than the gap without."], "caution": "The crystal's structure or ground state is in some doubt; see the notes after the results.", "structure": {"cell": {"a": 4.657, "b": 13.435, "c": 4.7}, "sites": [["Mg", "4c", 0, 0.2489, 0.25], ["Te", "4c", 0, 0.8677, 0.25]], "relaxed_in": "r²SCAN+rVV10", "starting_structure": "a calculated one from the Open Quantum Materials Database"}, "values": {"r²SCAN_gap_without_the_coupling_eV": 2.95, "r²SCAN_gap_with_the_coupling_eV": 2.85, "valence_top_at": "near k = (0.19, 0.02, 0)", "conduction_bottom_at": "Γ", "valence_spin_splitting_meV": 0, "valence_spin_splitting_coefficient_α_eV_Å": 0, "conduction_spin_splitting_meV": 0, "conduction_spin_splitting_coefficient_α_eV_Å": 0}, "measured": ["Measured on MgTe (zincblende, F-43m): band gap 3.4 eV (direct, low temperature).", "Measured on MgTe (phase not stated): band gap 3.49 eV.", "Measured on MgTe (phase not stated): band gap 3.5 eV (approximate)."], "ground_state": {"method": "r²SCAN+rVV10", "program": "dft", "energy_above_hull_meV_per_atom": 133, "magnetic_order": "none"}, "notes_on_the_results": {"notes": ["Without the coupling, neither edge is a threefold level that lies clear of the other bands, so no split-off energy is given.", "The remaining notes are on the crystal's structure and ground state.", "The crystal lies 133 meV per atom above another structure of this formula, a measured one (COD 1538744) in space group P6_3mc."]}, "run_times": {"this_property": ["r²SCAN single point, 2 runs (4 atoms): 5 s (270 k-points) and 7 s (75 k-points) on 4 vCPUs.", "r²SCAN single point with band energies, 4 runs (4 atoms, 75 k-points): from 5 s (bands at 93 k-points) to 8 s (bands at 17 k-points) on 4 vCPUs, summing to 23 s.", "r²SCAN+SOC single point with band energies (4 atoms, 75 k-points, with a search for the band edges over many further k-points): 3 s on 16 vCPUs (AMD EPYC).", "Together these used 3.1 vCPU-minutes."]}}